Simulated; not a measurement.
{"formula": "Ba3Zn5Sc2O11", "space_group": "F-43m", "property": "relaxed structure and formation energy", "method": {"name": "r²SCAN", "program": "dft", "known_error": "On oxides and halides in our tests, it missed measured formation enthalpies by 0.07 eV per atom and volumes by 1% on average. Its competing phases and elements may have used any of our builds. Put on one zero, their energies agreed within 0.13 meV per atom in nine of ten, but about one magnetic run in fifty ended in another state."}, "notes": ["A learned potential took the relaxation's first steps, and DFT finished it. No distortion of lower symmetry was looked for, except any that an order of spins or orbitals brings, so the crystal may be unstable against one.", "The hull is built from a list of measured and predicted phases of these elements, in the same method. Most of those were relaxed by a learned potential and then loosely by DFT, which in a few left the potential's cell as it was.", "In our tests the cohesive energies of 22 transition metals missed by 0.4 eV per atom on average, and a compound carries its elements' errors in proportion.", "A label such as Zn1 counts that element's sites, in the structure's order.", "The formation energy is relative to bcc Ba, hcp Zn, hcp Sc (ferromagnetic in r²SCAN, unlike the real metal; the moments lower that metal by about 40 meV per Sc atom) and O₂ molecules.", "Our list of phases has no other structure of this formula, so none was compared.", "The gap in r²SCAN is typically 20 to 30% too narrow, by our tests."], "values": {"formation_energy_eV_per_atom": -2.541, "energy_above_hull_meV_per_atom": 0, "cohesive_energy_eV_per_atom": 5.05, "band_gap_eV": 3.04, "gap_is_direct": true, "least_direct_gap_eV": 3.04, "density_g_per_cm3": 5.72, "volume_Å3_per_atom": 13.88, "magnetic_order": "none", "dimensions_of_bonding": 3, "is_polar": false, "nearest_neighbours_Å": {"Zn–O": 1.92, "Sc–O": 2.13, "Ba–O": 2.74}, "neighbours": {"Ba": "9 O at 2.74 to 3.27 Å and 2 Zn at 3.19 Å [1 more O at 3.89 Å]", "Zn1": "4 O (1 at 1.92 and 3 at 1.94 Å) [ZnO₄ tetrahedron]", "Zn2": "4 O (2 at 1.95 and 2 at 2.01 Å) [ZnO₄ tetrahedron, angles 107 to 119°]", "Sc": "6 O (3 at 2.13 and 3 at 2.14 Å) [ScO₆ octahedron, angles 85 to 93°]", "O1": "6 Ba at 2.74 Å", "O2": "4 Zn at 1.92 Å", "O3": "3 Zn at 2.01 Å and 3 Ba at 3.03 Å", "O4": "3 Sc at 2.14 Å and 3 Ba at 3.27 Å", "O5": "2 Zn at 1.94 and 1.95 Å, 1 Sc at 2.13 Å and 2 Ba at 2.78 Å"}, "shortest_distances_of_other_pairs_Å": {"Zn–Zn": 3.12, "Sc–Sc": 3.14, "Ba–Sc": 3.55, "Zn–Sc": 3.63, "Ba–Ba": 3.87}, "lowest_mixture_of_other_formulas": [{"formula": "Ba3Sc4O9", "space_group": "R-3", "share_of_atoms": 0.381, "formation_energy_eV_per_atom": -3.522, "structure_is_by_analogy": true}, {"formula": "ZnO", "space_group": "P6_3mc", "share_of_atoms": 0.333, "formation_energy_eV_per_atom": -1.636, "structure_is_from": "the Materials Project"}, {"formula": "BaZnO2", "space_group": "P3_121", "share_of_atoms": 0.286, "formation_energy_eV_per_atom": -2.263, "structure_is_from": "the Materials Project"}], "energy_above_that_mixture_meV_per_atom": -7}, "structure": {"cell": {"a": 13.262}, "sites": [["Ba", "24f", 0.2065, 0, 0], ["Zn", "16e", 0.4163, 0.4163, 0.4163], ["Zn", "24g", 0.0804, 0.25, 0.25], ["Sc", "16e", 0.6662, 0.6662, 0.6662], ["O", "4a", 0, 0, 0], ["O", "4b", 0.5, 0.5, 0.5], ["O", "16e", 0.1578, 0.1578, 0.1578], ["O", "16e", 0.8272, 0.8272, 0.8272], ["O", "48h", 0.1656, 0.1656, 0.5055]], "relaxed_in": "r²SCAN", "before_relaxation": {"source": "a guess, made by putting other elements into another crystal's structure, and relaxing or resizing it with learned potentials", "space_group": "F-43m", "cell": {"a": 13.254}, "sites": [["Ba", "24f", 0.206, 0, 0], ["Zn", "16e", 0.4163, 0.4163, 0.4163], ["Zn", "24g", 0.0799, 0.25, 0.25], ["Sc", "16e", 0.666, 0.666, 0.666], ["O", "4a", 0, 0, 0], ["O", "4b", 0.5, 0.5, 0.5], ["O", "16e", 0.1577, 0.1577, 0.1577], ["O", "16e", 0.8277, 0.8277, 0.8277], ["O", "48h", 0.1655, 0.1655, 0.5056]]}}, "notes_on_the_results": {"notes": ["Through its 9 O, Ba shares faces with 4 Ba and 2 Sc, edges with 6 Zn, and corners with 5 Ba, 2 Zn and 4 Sc. Through its 4 O, Zn1 shares edges with 3 Ba, and corners with 6 Zn (Zn–O–Zn 107 to 109°) and 3 Sc. Through its 4 O, Zn2 shares edges with 4 Ba, and corners with 2 Ba, 6 Zn (Zn–O–Zn 105 to 107°) and 2 Sc. Through its 6 O, Sc shares faces with 3 Ba, edges with 3 Sc, and corners with 6 Ba and 6 Zn.", "The relaxed crystal is itself among the listed phases, one built by analogy with a form of Ba₃Lu₂Zn₅O₁₁.", "No moments survive from a start with parallel spins.", "The band gap is direct, at Γ."]}, "run_times": {"relaxation_and_ground_state": ["The learned potential PET-MAD, first guess at the structure, which DFT may not use (42 atoms): 13 s on 4 vCPUs (AMD EPYC).", "r²SCAN single point, 2 runs (42 atoms): 24 s (16 k-points, spin-polarised) and 29 s (4×4×4 k-mesh) on 4 vCPUs (AMD EPYC).", "r²SCAN relaxation (42 atoms, 16 k-points, 5 steps): 11 s on 16 vCPUs (AMD EPYC).", "r²SCAN single point with band energies (42 atoms, 16 k-points, bands at 22 k-points): 17 s on 16 vCPUs (AMD EPYC).", "r²SCAN single point with band energies (42 atoms, 16 k-points, bands at 2 k-points): 15 s on 4 vCPUs (AMD EPYC).", "Together these used 13 vCPU-minutes."]}}